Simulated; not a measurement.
{"formula": "CuGaO2", "space_group": "Pna2_1", "property": "second-order optical susceptibility", "method": {"name": "r²SCAN perturbation theory to third order, for the electrons at low frequency with the ions held", "program": "The DFT code, with our own scripts for the figures over directions", "known_error": "The error of these figures isn't known, since our tests against measurement counted no such run."}, "notes": ["The response has local fields but no excitons, and keeps r²SCAN's own gap, which is about 0.6 eV on its k-mesh, though a mesh can miss the band edges.", "Copper's filled 3d levels lie too high in r²SCAN, which often makes the gap far too narrow, so the electrons' response may be several times too large.", "The remaining notes are on the crystal's structure and ground state.", "r²SCAN binds monovalent Cu in oxides too weakly against divalent Cu and the metal, by about 0.1 eV for each Cu atom in our test against measurement. So it makes Cu₂O unstable against CuO and Cu, though the real one is stable.", "r²SCAN puts Cu's and Ag's filled d levels too high, so such a compound's gap is typically 0.8 to 1.5 eV too narrow, and can close."], "caution": "Some of these results are doubtful; see the notes after them.", "values": {"powder_d_pm_per_V": null, "largest_d_with_pump_and_harmonic_polarised_alike_pm_per_V": null}, "structure": {"cell": {"a": 5.5, "b": 6.618, "c": 5.236}, "sites": [["Cu", "4a", 0.0133, 0.1201, 0], ["Ga", "4a", 0.0799, 0.6229, -0.0384], ["O", "4a", 0.0584, 0.6032, 0.6083], ["O", "4a", 0.1001, 0.1548, 0.5669]], "relaxed_in": "r²SCAN", "starting_structure": "a calculated one from the Materials Project"}, "ground_state": {"method": "r²SCAN", "program": "dft", "energy_above_hull_meV_per_atom": 174, "magnetic_order": "none"}, "notes_on_the_results": {"notes": ["This run failed a check, so its figures are only in these notes, as calculated, and aren't given as values. In r²SCAN the least direct gap is only 0.65 eV, under our limit of 0.7 eV, below which a response of third order depends strongly on the gap, and may not be converged.", "d = χ⁽²⁾/2 in pm/V, with x, y and z along a, b and c: d₃₃ = +143, d₃₂ = +29.2, d₃₁ = −5.09, and symmetry gives the rest.", "Kurtz and Perry's root mean square over orientations, as for a powder, is 67.1 pm/V. With the pump and its harmonic polarised alike, d reaches 143 pm/V, along c.", "The electrons' refractive index at low frequency is 2.395 for light polarised along a, 2.334 along b and 2.424 along c. Miller's ratio, the powder's d over the cube of the mean susceptibility of 4.69, is 0.652 pm/V. The run bounds its own numerical error at 0.16 pm/V in an entry of d.", "The remaining notes are on the crystal's structure and ground state.", "The crystal lies 174 meV per atom above another structure of this formula, one from the Materials Project in space group R-3m."]}, "run_times": {"this_property": ["r²SCAN DFPT Raman tensors and χ⁽²⁾ with their ground state (16 atoms, 80 k-points, 567-point k-mesh for the density and further k-points of its own for the field's response): 10 min on 16 vCPUs (AMD EPYC)."]}}